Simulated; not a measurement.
{"formula": "MnCo5", "space_group": "C2/m", "property": "magnetocrystalline anisotropy and orbital moments", "method": {"name": "r²SCAN with spin–orbit coupling, in the projected form, by second variation, summed by tetrahedra, without the spins' canting", "program": "dft", "known_error": "On 20 ferromagnetic metals in our tests, given their measured structures and orders, it had the measured easy direction for 16 and the anisotropy constant within a factor of two for 10, but another order can reverse its sign. r²SCAN has no unique form for spins that can tilt. On 60 random magnets with small cells, in the DFT code but with smearing, older PAW data and coarser k-meshes, the spin–orbit part in its multicollinear form, which we trust less, differed from the projected form's by a median of 21%, and had the other sign for 6."}, "notes": ["These values belong to the calculated collinear order, which may well not be the real one, and another order would have others.", "The anisotropy field is 2K/M, the magnetic hardness is √(K/μ₀M²), and the bound on the energy product is for a coercivity as large as that field.", "The anisotropy is for 0 K, and includes the dipolar energy. We haven't tested the orbital moments against measurements.", "An element's sites are numbered as they come in the structure.", "The remaining notes are on the crystal's structure and ground state.", "r²SCAN puts the magnetic metals Cr, Fe and Co too low in energy beside many of their compounds, so one that has been made can seem unstable, most of all where that element is among its competing phases.", "r²SCAN can give a metal moments that are too large, or that the real one lacks, and can choose the wrong order."], "values": {"anisotropy_constant_MJ_per_m3": 0.62, "anisotropy_energy_meV_per_magnetic_atom": 0.044, "easy_axis": "b", "hard_axis": "a", "direction_is_clear_of_the_k_point_error": true, "anisotropy_field_T": 0.71, "magnetic_hardness_parameter": 0.4, "bound_on_the_energy_product_kJ_per_m3": 842, "spin_magnetisation_T": 2.2, "orbital_moments_μB": {"spins along b": {"Mn": 0.02, "Co1": 0.076, "Co3": 0.074, "Co2": 0.073}, "spins along [0.20 0 1]": {"Mn": 0.016, "Co1": 0.073, "Co3": 0.073, "Co2": 0.072}}}, "structure": {"cell": {"a": 8.964, "b": 2.822, "c": 5.687, "beta": 108.46}, "sites": [["Mn", "2a", 0, 0, 0], ["Co", "2c", 0, 0, 0.5], ["Co", "4i", 0.3286, 0, 0.1707], ["Co", "4i", 0.3335, 0, 0.6614]], "relaxed_in": "r²SCAN", "starting_structure": "a calculated one from the Alexandria database"}, "ground_state": {"method": "r²SCAN", "program": "dft", "energy_above_hull_meV_per_atom": 2, "magnetic_order": "ferromagnetic"}, "notes_on_the_results": {"notes": ["Spin–orbit coupling is added to the collinear state by second variation. In r²SCAN the spin moments within atomic spheres are Mn 3.35, Co1 2.11, Co3 1.99, Co2 2.02 μB. The magnetic atoms are taken to be those of Mn, Co1, Co3 and Co2.", "The easiest direction is b. Spins along [0.20 0 1] cost 0.044 meV per magnetic atom more, and along a, the hardest, 0.064. The barrier between the first two is K = 0.62 MJ/m³, to within about 0.02 from the k-points and how they are summed.", "In meV per magnetic atom, the energy along [0.20 0 1] less that along b is made of +0.042 from spin–orbit coupling in second variation with smearing, +0.000 from removing the smearing and +0.002 from the dipolar fields between the atoms (without a sample's shape). Half the change in each element's spin–orbit energy is Mn +0.011, Co +0.032. That splits what two elements cause together equally between them, and would add up to the first part if second order were exact.", "Orbital moments are means over a site's atoms, projected on orthogonalised (Löwdin) atomic orbitals, in second variation, and positive where parallel to the atom's spin.", "The dipolar part is summed over the spin density of the run without spin–orbit coupling. It leaves out each atom's field on itself, taking an atom to be all the points that lie nearest to it.", "In its projected form, r²SCAN sees the spin density only along the direction that is being tested, so a tilt of the spins away from that direction has no exchange field. Symmetry lets the spins cant when they lie along some of these directions. The projected form leaves out the energy of that canting, which can exceed the whole anisotropy, and reverse its sign.", "The finest k-mesh has 5,400 points. The directions' energies are summed on it by tetrahedra, which have no smearing but converge more slowly with the k-mesh. The density, the spin and orbital moments and the elements' shares have a Gaussian smearing of 0.1 eV. The PAW data and the cutoff, of 561 eV, are the defaults of the DFT code.", "The remaining notes are on the crystal's structure and ground state.", "The crystal's relaxation began in space group Cm with 6 atoms in the primitive cell, and ended within 0.03 Å of the higher symmetry of space group C2/m."]}, "run_times": {"this_property": ["r²SCAN single point (6 atoms, 675 k-points, spin-polarised): 73 s on 4 vCPUs (Intel Xeon).", "NumPy and SciPy, dipolar sum over the spin density: 5 s on 4 vCPUs (Intel Xeon).", "r²SCAN single point with force-theorem magnetic anisotropy, continued from the converged state (6 atoms, 675 k-points, 5,400-point k-mesh for the non-self-consistent bands, spin-polarised): 11 min on 4 vCPUs (Intel Xeon).", "Together these used 50 vCPU-minutes."]}}